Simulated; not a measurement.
{"material": "amorphous SiO₂/largely crystalline HfO₂ with an oxide layer of 75% Zr and 25% Nd", "family": "dipole layers between amorphous silica and largely crystalline hafnia", "design": {"dopant": "Zr", "codopant": "Nd", "share": 25}, "added_cations_1e14_per_cm2": {"Nd": 1.81, "Zr": 5.44}, "method": "Learned potentials made this structure. NEP89 quenched the two films, and PET-MAD relaxed them, and then, with every mass set to 25 u, melted the middle of the stack at 5000 K, held it at 3200 K for 4.5 ps, cooled it to 1400 K in 9 ps and then to 100 K, and relaxed it. r²SCAN in our DFT code at 500 eV (PAW, Γ point, dipole correction) then relaxed it for up to 12 steps, towards 0.12 eV/Å. Atoms tagged 0 stayed where the potentials put them, and those tagged 2 moved as one body. The undoped stacks' and crystalline oxides' values were calculated beforehand in our DFT code, with the same PAW files. A threshold shift is the vacuum step of a blank, which is the same stack with a layer of HfO₂, less this stack's. The learned potential is poor for open 4f shells, so it melted La in place of Nd, and only the DFT relaxation tells the two apart. There Nd is trivalent, with its 4f electrons held in the core, so their levels are left out of the gap.", "check_against_measurements": "This method missed its check: for six elements, differences between mean shifts were 0.32 V off, where 0.25 was allowed and predicting no change gives 0.44. That supports a large change's direction, and not its size. The other quantities are unchecked. No measured shift was compared for Nd. No measured shift was compared for Zr.", "limits": "There is no silicon channel, gate metal or fixed charge, and the layer was put at the interface by hand. The potentials have no explicit long-range electrostatics. PET-MAD's energies favour large dipoles more than r²SCAN's do, so it probably exaggerates differences between layers. The slab's free faces can set its gap. The melt's height is fixed by an assumed volume for each oxide, which the added thickness mostly repeats.", "note": "This is one small glass. Its step scatters from glass to glass by 0.6 to 1.2 V, depending on the layer, so only the mean of many is a prediction. A state's shares are as our DFT code divides it among the atoms, and another division would give other shares.", "caution": "Some of these results are doubtful; see the notes after them.", "zero_of_the_shifts": "The blank only adds HfO₂ to HfO₂, which should shift nothing, yet its vacuum step lies 0.26 ± 0.05 V from that of the stack with no layer, for an unknown cause. So the zero of these shifts is unsure by about that much, and those from the blank were mostly more negative than the measured ones. This layer's mean shift is negative from the blank and positive from the stack with no layer, so the calculation doesn't show which way it moves a threshold.", "threshold_shift_of_all_cells_V": {"mean": -0.208, "standard_error": 0.073, "cells": 128, "mean_from_the_stack_with_no_layer": 0.056}, "r2SCAN": {"vacuum_step_hafnia_less_silica_eV": -0.819, "slab_gap_eV": 3.778, "highest_filled_state_shares": {"O": 0.94, "Si": 0.0, "Hf": 0.05, "Zr": 0.01, "Nd": 0.0}, "lowest_empty_state_shares": {"O": 0.39, "Si": 0.02, "Hf": 0.01, "Zr": 0.57, "Nd": 0.01}, "threshold_shift_V": -0.856, "largest_force_left_eV_per_angstrom": 0.072, "dopants": {"Nd": {"effective_coordination_number": 6.23, "oxygen_bond_angstrom": 2.472, "share_of_its_oxygens_on_Si": 0.4, "share_of_its_oxygens_on_Hf": 0.67}, "Zr": {"effective_coordination_number": 5.02, "oxygen_bond_angstrom": 2.065, "share_of_its_oxygens_on_Si": 0.52, "share_of_its_oxygens_on_Hf": 0.48}}, "Si_O_Si_bridges": 41, "oxygens_on_one_Si": 14, "O_O_bonds": 0}, "structure_from_the_learned_potentials": {"cell_angstrom": [10.5, 10.5, 29.0], "elements": "O O O Si O O O Si Si Si O O O O Si O O O O O O O O O O Si Si O O O Si Si O Si O O Si O O O Si Si Si O Si O O Si O O O O O O O O Si O Si O O Si Si O Si O Si Si O Si O O O Hf O O Hf O O Hf O O O Hf O O Hf Hf Hf O O Hf Hf O O O Hf Hf O O O O O O O Hf O Hf Hf Hf O O O O O O O Hf O O Hf O O Hf O Hf O O O Hf Hf O Hf O O O O O O O O Hf Hf O O O O O O O O Zr Zr Nd O Zr O Zr O O O Nd Zr O O O Zr", "tags": "10011101101011011000001010011010111000100000101001110010001011000011011122122111111212222111221121222212211112121222111122112111111121211222212111111111111111111111111", "positions_angstrom": [[5.885, 0.605, 10.743], [8.244, 7.063, 5.007], [1.873, 1.411, 6.826], [4.371, 1.842, 14.036], [1.506, 5.222, 12.015], [2.37, 6.098, 9.91], [1.326, 9.439, 7.095], [5.874, 4.504, 14.807], [10.156, 2.846, 9.46], [7.905, 9.722, 8.302], [10.125, 9.434, 19.686], [9.821, 8.393, 6.285], [8.323, 7.126, 11.1], [5.214, 0.514, 14.492], [4.308, 3.884, 6.215], [3.633, 9.392, 11.817], [5.746, 3.078, 10.127], [9.495, 9.501, 8.632], [7.973, 9.884, 5.091], [5.726, 4.216, 5.492], [7.394, 2.097, 5.359], [3.8, 10.243, 7.32], [10.171, 1.69, 13.23], [7.485, 3.846, 7.408], [7.392, 6.076, 8.927], [7.238, 3.66, 5.795], [0.405, 1.994, 6.575], [1.006, 3.625, 9.903], [5.001, 5.616, 14.001], [1.698, 5.361, 7.562], [3.937, 6.704, 14.626], [2.68, 9.256, 7.943], [3.444, 3.906, 10.411], [2.16, 9.406, 11.167], [9.853, 1.696, 10.568], [7.784, 0.582, 7.421], [1.443, 4.853, 6.031], [3.001, 4.612, 5.521], [4.624, 2.191, 12.472], [8.394, 4.509, 5.017], [8.338, 4.94, 8.266], [3.43, 1.327, 7.215], [1.965, 6.646, 8.501], [0.536, 7.417, 8.558], [7.17, 7.257, 9.982], [4.382, 4.26, 7.819], [9.089, 4.075, 9.397], [0.031, 8.687, 7.688], [7.431, 8.528, 7.263], [2.401, 9.535, 9.539], [2.584, 6.861, 13.751], [5.636, 7.319, 10.437], [0.649, 3.451, 5.938], [0.347, 5.81, 5.228], [7.174, 9.018, 9.6], [4.195, 2.248, 6.128], [9.213, 5.822, 5.543], [9.158, 5.789, 7.17], [5.925, 2.064, 11.438], [9.852, 1.128, 5.695], [1.406, 8.026, 11.648], [2.042, 4.663, 10.591], [8.248, 0.815, 5.867], [3.086, 7.684, 7.882], [8.273, 8.459, 5.848], [10.147, 2.132, 7.971], [1.374, 6.722, 12.689], [4.39, 3.328, 9.228], [3.798, 1.894, 8.688], [10.303, 0.782, 11.858], [6.795, 8.825, 12.5], [8.252, 8.003, 14.68], [9.169, 1.142, 21.718], [5.246, 9.979, 22.418], [7.325, 6.707, 21.004], [3.972, 2.836, 23.616], [5.445, 6.3, 22.106], [7.608, 2.09, 18.893], [9.509, 7.978, 21.441], [3.375, 4.176, 19.61], [2.334, 2.561, 19.985], [1.657, 7.011, 20.26], [4.026, 3.877, 17.67], [2.865, 7.862, 23.362], [7.837, 9.757, 18.344], [1.077, 4.512, 21.923], [5.339, 2.766, 22.076], [7.799, 1.1, 23.254], [0.408, 6.508, 21.906], [7.358, 4.242, 14.226], [1.097, 2.836, 16.775], [6.715, 0.35, 19.581], [2.625, 4.515, 23.225], [3.426, 9.817, 23.811], [8.939, 3.976, 21.343], [4.398, 6.164, 19.731], [0.007, 2.71, 22.183], [3.56, 1.028, 19.567], [6.044, 8.248, 22.907], [6.894, 6.087, 23.603], [3.831, 4.419, 21.58], [6.359, 4.485, 21.699], [1.9, 5.119, 18.566], [8.759, 9.62, 23.216], [1.171, 8.457, 22.453], [0.67, 6.786, 18.346], [10.002, 0.291, 16.749], [9.373, 2.402, 17.498], [8.034, 4.984, 19.719], [8.02, 7.721, 22.777], [4.908, 9.918, 20.166], [9.168, 2.769, 23.735], [2.236, 9.99, 20.046], [1.494, 2.845, 23.788], [1.595, 6.271, 23.667], [1.149, 0.853, 22.247], [7.436, 9.363, 20.808], [8.415, 8.118, 19.555], [0.602, 5.828, 16.52], [7.234, 6.795, 18.418], [10.256, 9.95, 21.654], [3.899, 7.889, 21.704], [10.407, 1.614, 18.997], [8.528, 9.375, 16.463], [6.183, 0.156, 23.993], [5.384, 6.224, 17.931], [9.666, 6.283, 19.689], [8.031, 0.149, 14.704], [6.495, 9.114, 16.336], [3.232, 8.203, 19.712], [2.233, 4.577, 16.6], [2.633, 0.604, 17.763], [7.931, 4.413, 23.101], [4.631, 8.172, 14.668], [6.462, 1.038, 21.689], [4.504, 8.085, 18.092], [5.263, 0.918, 18.034], [6.693, 2.852, 23.584], [9.324, 6.145, 23.113], [3.849, 1.04, 21.74], [4.05, 6.128, 23.625], [0.803, 10.459, 18.384], [2.724, 1.236, 23.386], [4.986, 2.572, 19.956], [9.592, 3.153, 15.32], [9.488, 7.84, 17.42], [9.439, 9.927, 12.057], [5.018, 3.088, 14.944], [8.956, 4.326, 17.973], [1.328, 0.229, 11.628], [1.93, 4.113, 14.64], [8.912, 8.15, 12.69], [1.057, 2.447, 14.794], [8.888, 5.647, 15.851], [2.861, 1.484, 14.479], [6.389, 9.372, 14.396], [10.397, 6.872, 13.35], [8.124, 2.17, 14.268], [1.807, 8.408, 17.998], [3.632, 6.17, 16.153], [6.29, 4.516, 18.871], [4.069, 9.752, 16.583], [5.454, 9.227, 11.09], [6.207, 5.021, 16.332], [7.466, 2.277, 16.345], [7.22, 2.174, 12.411], [6.027, 2.849, 17.702]]}, "structure_after_r2SCAN": {"cell_angstrom": [10.5, 10.5, 29.0], "elements": "O O O Si O O O Si Si Si O O O O Si O O O O O O O O O O Si Si O O O Si Si O Si O O Si O O O Si Si Si O Si O O Si O O O O O O O O Si O Si O O Si Si O Si O Si Si O Si O O O Hf O O Hf O O Hf O O O Hf O O Hf Hf Hf O O Hf Hf O O O Hf Hf O O O O O O O Hf O Hf Hf Hf O O O O O O O Hf O O Hf O O Hf O Hf O O O Hf Hf O Hf O O O O O O O O Hf Hf O O O O O O O O Zr Zr Nd O Zr O Zr O O O Nd Zr O O O Zr", "tags": "10011101101011011000001010011010111000100000101001110010001011000011011122122111111212222111221121222212211112121222111122112111111121211222212111111111111111111111111", "positions_angstrom": [[5.882, 0.672, 10.977], [8.244, 7.063, 5.007], [1.873, 1.411, 6.826], [4.456, 2.309, 13.975], [1.508, 5.323, 11.988], [2.415, 6.141, 9.906], [1.326, 9.439, 7.095], [5.965, 5.059, 14.575], [10.194, 2.893, 9.44], [7.905, 9.722, 8.302], [10.212, 10.077, 19.415], [9.821, 8.393, 6.285], [8.404, 7.234, 10.998], [5.356, 1.024, 14.44], [4.308, 3.884, 6.215], [3.597, 9.348, 11.731], [5.785, 3.092, 10.013], [9.495, 9.501, 8.632], [7.973, 9.884, 5.091], [5.726, 4.216, 5.492], [7.394, 2.097, 5.359], [3.8, 10.243, 7.32], [10.315, 1.95, 13.181], [7.485, 3.846, 7.408], [7.38, 6.075, 8.919], [7.238, 3.66, 5.795], [0.405, 1.994, 6.575], [1.042, 3.687, 9.878], [5.092, 6.195, 13.798], [1.698, 5.361, 7.562], [3.994, 7.244, 14.447], [2.68, 9.256, 7.943], [3.467, 3.944, 10.395], [2.112, 9.464, 11.134], [9.898, 1.769, 10.553], [7.784, 0.582, 7.421], [1.443, 4.853, 6.031], [3.001, 4.612, 5.521], [4.645, 2.527, 12.388], [8.394, 4.509, 5.017], [8.338, 4.94, 8.266], [3.43, 1.327, 7.215], [1.965, 6.646, 8.501], [0.536, 7.417, 8.558], [7.178, 7.27, 9.966], [4.382, 4.26, 7.819], [9.119, 4.108, 9.386], [0.031, 8.687, 7.688], [7.431, 8.528, 7.263], [2.325, 9.576, 9.507], [2.59, 7.153, 13.625], [5.66, 7.329, 10.455], [0.649, 3.451, 5.938], [0.347, 5.81, 5.228], [7.12, 9.08, 9.581], [4.195, 2.248, 6.128], [9.213, 5.822, 5.543], [9.158, 5.789, 7.17], [5.953, 2.23, 11.418], [9.852, 1.128, 5.695], [1.238, 8.134, 11.604], [2.073, 4.713, 10.593], [8.248, 0.815, 5.867], [3.086, 7.684, 7.882], [8.273, 8.459, 5.848], [10.147, 2.132, 7.971], [1.342, 6.824, 12.657], [4.387, 3.338, 9.209], [3.798, 1.894, 8.688], [10.377, 0.949, 11.885], [6.834, 8.868, 12.462], [8.438, 8.43, 14.546], [9.217, 1.841, 21.432], [5.294, 10.678, 22.133], [7.38, 7.402, 20.718], [4.02, 3.535, 23.331], [5.493, 6.998, 21.82], [7.663, 2.786, 18.652], [9.559, 8.673, 21.168], [3.48, 4.849, 19.326], [2.422, 3.252, 19.724], [1.729, 7.692, 19.978], [4.04, 4.367, 17.388], [2.913, 8.561, 23.077], [7.906, 10.437, 18.04], [1.125, 5.211, 21.638], [5.387, 3.465, 21.79], [7.847, 1.798, 22.969], [0.456, 7.208, 21.62], [7.432, 4.76, 13.973], [1.084, 3.455, 16.655], [6.779, 1.025, 19.309], [2.673, 5.214, 22.94], [3.474, 10.516, 23.526], [8.981, 4.668, 21.056], [4.474, 6.873, 19.408], [0.055, 3.409, 21.897], [3.612, 1.711, 19.28], [6.093, 8.947, 22.622], [6.942, 6.786, 23.318], [3.88, 5.118, 21.295], [6.408, 5.184, 21.414], [1.992, 5.754, 18.32], [8.807, 10.32, 22.931], [1.219, 9.156, 22.168], [0.759, 7.417, 18.087], [10.13, 0.92, 16.439], [9.42, 3.018, 17.321], [8.073, 5.669, 19.429], [8.068, 8.42, 22.492], [4.981, 10.612, 19.9], [9.216, 3.468, 23.45], [2.307, 10.669, 19.756], [1.542, 3.544, 23.503], [1.644, 6.97, 23.382], [1.197, 1.552, 21.962], [7.53, 10.065, 20.521], [8.51, 8.786, 19.295], [0.712, 6.427, 16.258], [7.35, 7.445, 18.158], [10.305, 10.648, 21.369], [3.947, 8.588, 21.419], [10.451, 2.185, 18.772], [8.646, 9.942, 16.241], [6.231, 0.855, 23.708], [5.499, 6.966, 17.637], [9.745, 6.933, 19.44], [8.08, 0.623, 14.532], [6.602, 9.458, 16.087], [3.309, 8.879, 19.42], [2.293, 5.138, 16.372], [2.693, 1.262, 17.475], [7.979, 5.112, 22.816], [4.57, 8.76, 14.453], [6.51, 1.737, 21.404], [4.588, 8.801, 17.807], [5.338, 1.558, 17.74], [6.741, 3.551, 23.299], [9.372, 6.844, 22.828], [3.897, 1.739, 21.455], [4.098, 6.826, 23.34], [0.892, 11.057, 18.099], [2.773, 1.935, 23.101], [5.08, 3.231, 19.66], [9.69, 3.718, 15.063], [9.621, 8.483, 17.216], [9.452, 10.139, 12.089], [5.105, 3.637, 14.746], [9.011, 4.965, 17.693], [1.374, 0.325, 11.63], [2.092, 4.439, 14.478], [8.985, 8.31, 12.575], [1.133, 2.824, 14.753], [9.054, 6.13, 15.532], [2.991, 1.864, 14.505], [6.495, 9.838, 14.214], [10.363, 6.9, 13.346], [8.197, 2.67, 14.135], [1.893, 9.053, 17.71], [3.749, 6.726, 15.982], [6.296, 5.213, 18.605], [4.154, 10.45, 16.313], [5.451, 9.246, 11.081], [6.296, 5.577, 16.097], [7.542, 2.838, 16.111], [7.268, 2.508, 12.309], [6.059, 3.533, 17.447]]}, "notes_on_the_results": {"known_limit": "Where our DFT code holds a lanthanide's 4f shell in the core, it uses pslibrary's PAW files with an added f projector. That projector was set by agreement with VASP, so a repeat in VASP isn't wholly independent. "}, "run_times": ["melt and quench of 2 cells with the learned potential PET-MAD, 64 runs (167 atoms): 2,151 to 5,577 s each on 4 vCPUs (AMD EPYC, Intel Xeon).", "r²SCAN relaxation in our DFT code, 128 runs (167 atoms): 138 to 775 s each on 16 vCPUs (AMD EPYC, Intel Xeon).", "HSE06 single point in our DFT code, 4 runs (167 atoms): 468 to 963 s each on 16 vCPUs (AMD EPYC, Intel Xeon)."]}